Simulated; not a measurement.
{"formula": "Ca2Ag3Zn2", "space_group": "C2/m", "property": "orbital make-up of the electronic states", "method": {"name": "r²SCAN, with Löwdin's projections of the states", "program": "our DFT code", "known_error": "In our tests on 61 crystals, our DFT code and VASP agreed within 0.05 eV on a centre and 1 point on a share nine times in ten, but another choice of orbitals often changes a share by 10 to 60% of itself, and typically moves a centre by 0.1 eV, or by 0.3 for an early metal's d and 0.7 for a metal's p."}, "notes": ["Our DFT code projects the states on free atoms' orbitals, made orthogonal by Löwdin's method, and our own script averages over energy, so counts and shares are approximate.", "A shell's centre is the mean energy of the middle 80% of its filled states, over all its element's atoms, and its marks are the means around their 10% and 90% points. Its count includes its share of the bonds, so a formally empty shell has one too.", "In our tests against measurement (in arXiv:1505.05245 and arXiv:2007.11150), r²SCAN put the d states of Zn and Cd 1.6 to 3.2 eV too high.", "Energies are from the Fermi level, and states are counted down to −12 eV, or −17 for Zn 3d. A shell may have gaps between its marks, so its centre is a mean and needn't be a level. Weight in a distant band can pull a mark far out, and the centre too.", "Densities of states are of both spins, and are converged to about 5%, except beside narrow peaks and in dips. Those at the Fermi level are averaged over about 0.1 eV, so beside a steep edge they take in its tail.", "The empty d shell of Ca is projected on for the shares, and not for the counts.", "The d shell of Ca is wide enough to take in part of the neighbours' states, so its weight at the Fermi level can be too high."], "caution": "Some of these results are doubtful; see the notes after them.", "values": {"filled_shells": {"Ag 4d": {"electrons_per_atom": 9.9, "centre_eV": -5.05, "lower_mark_eV": -5.9, "upper_mark_eV": -4.3}, "Zn 3d": {"electrons_per_atom": 10.0, "centre_eV": -7.61, "lower_mark_eV": -7.7, "upper_mark_eV": -7.2}}, "states_at_the_fermi_level_per_eV_per_atom": 0.4, "mean_states_per_eV_per_atom_in_ranges_from_the_fermi_level": {"−1.5 to 0 eV": 0.36, "−0.3 to 0 eV": 0.38, "0 to 0.3 eV": 0.49, "0 to 1.5 eV": 0.51}, "shares_at_the_fermi_level_percent": {"Ca 3d": 34, "Ag 4d": 4, "the rest": 62}, "states_at_the_fermi_level_per_eV_per_atom_of_its_element": {"Ca 3d": 0.48, "Ag 4d": 0.035, "Zn 3d": 0.005}}, "structure": {"cell": {"a": 10.424, "b": 4.215, "c": 7.259, "beta": 112.92}, "sites": [["Ca", "4i", 0.3639, 0, 0.2371], ["Ag", "2a", 0, 0, 0], ["Ag", "4i", 0.1304, 0, 0.4355], ["Zn", "4i", 0.356, 0, 0.7895]], "relaxed_in": "r²SCAN", "starting_structure": "a calculated one from the Alexandria database"}, "ground_state": {"method": "r²SCAN", "program": "our DFT code", "energy_above_hull_meV_per_atom": 27, "magnetic_order": "none"}, "notes_on_the_results": {"notes": ["Within 1.5 eV of the Fermi level the density of states, per eV and atom and averaged over about 0.1 eV, is highest (0.59) at +1.10 eV. Within 1.5 eV of the Fermi level it is lowest (0.31) at the lower end of that range.", "The rest of the states lies in shells that aren't named, such as most elements' outer s, or in no orbital, as between the atoms. At the Fermi level it is so large that the named shells are a poor description. Most metals' empty p shells aren't projected on, so their neighbours' counts and shares take in part of that weight."]}, "run_times": {"this_property": ["Our DFT code, r²SCAN single point with density of states, 2 runs (7 atoms, 486 k-points, 2,890-point k-mesh for the density of states): 42 s each on 16 vCPUs.", "Of these, the runs added for the analysis of the shells (methods run: r²SCAN) used 11 vCPU-minutes.", "Of these, the runs added for the analysis of the Fermi level (methods run: r²SCAN) used 11 vCPU-minutes.", "A calculation may also rest on runs that weren't added for it."]}}